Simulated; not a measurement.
{"what": "Modifying a surface, as before an etch: added H, on bare Mo(100)", "coverage": "4 H atoms in the cell, which is 5.1 per nm², or 1/2 for each (1×1) cell of the unreconstructed face", "series": "The coverage changes, through 1, 2, 4, 6, 8, 12 and 16 in the cell.", "method": "Plane-wave PAW DFT in our DFT code, with a smooth cutoff centred on 570 eV, a shifted 4×4 mesh, a dipole correction, and Gaussian smearing of 0.2 eV, extrapolated to zero. Slabs and gases were relaxed in r²SCAN+rVV10. RPBE and rev-vdW-DF2 are single points on the r²SCAN+rVV10 structures and lattice, and of those only rev-vdW-DF2 has dispersion. The cell keeps the untreated lattice, so a modified layer can be strained. Energies have no zero-point, thermal or spin–orbit terms, and none is a barrier. Each slab's energy had a search for lower electronic states, spin-polarised ones included. Each gas is the lowest of a few shapes, in each functional's own lowest spin, which needn't be the measured ground state.", "starting_surface": "Mo₅₆, over 79.1 Å². The slab was cut from the bulk crystal, with 7 atomic layers. The lowest 2 are held at the bulk's places. It lacks any reconstruction that needs a larger cell or another number of atoms, which the real clean face can have.", "search": "Basin hopping with short anneals, on the learned potentials PET-MAD-XS and PET-MAD-S (1.6), which have no spin, tried 8,871 structures, with the added atoms on the surface, in its bonds and beneath it. The lowest structures with other added elements were also tried here, first on a learned potential. The surface's own atoms could move, but none was added or lost. A structure didn't count if a molecule had come off (but for a hydride that hydrogen bonds hold), if two like added atoms had bonded, if one lay among the held atoms, or if it stood over 6 Å above the starting top. DFT calculated 10 of them and relaxed 7, with PET-MAD-S choosing the optimiser's steps. 6 others went uncalculated, for want of time. The lowest in this cell needn't be the real surface's form, nor one that it can reach.", "known_errors": "This kind's check against measurements passed for structures, and missed for energies and levels. In r²SCAN+rVV10, 25 bond lengths of adatoms on metals, Si and Ge were off by a mean 1.3% (0.03 Å), and the commonest site was right in all 30 layers, though for I on Ni(100) the lowest structure was a rebuilt one, and not the measured overlayer. It overbound H, O, Cl and I on metals by a mean 12% of the bond to the free atom (0.41 eV in 14 cases, against a mark of 8%), and by 28% in the four with a halogen. On those 14, rev-vdW-DF2 erred by 12% and RPBE by 5%. They take the lowest calculated coverage, which can be below the measured one. In r²SCAN+rVV10, eight changes of a work function, ionisation energy or electron affinity were off by a mean 38% (0.51 eV, against a mark of 25%), and 11 of 12 measured signs were right. The largest error was 87% (2.6 eV), for O on diamond, where the search found a rebuilt layer that the real surface needn't have. Against nine measured enthalpies of reactions among main-group gases, the bare electronic energies were off by a mean 2% (0.16 eV) in r²SCAN+rVV10, 8% in RPBE, 5% in rev-vdW-DF2 and 2% in HSE06. Against four of tungsten's fluorides, which also lack spin–orbit coupling, r²SCAN+rVV10 overbound by a mean 7% (0.9 eV). Removal energies haven't been checked against measurements, and aren't etch rates. They can jump by several eV between coverages, with how well the hole heals. Of about 1,600 whose remaining atoms another calculation also reached, a fifth were over 10% lower with the rest in its lowest known form. RPBE's removal energies can be far below the others'. In one test each on Si, TiN and HfO₂, relaxing the slabs in RPBE at its own volume raised them by 1, 5 and 19% (up to 0.65 eV), which closed under a fifth of that difference. A second search, twice as hard and from another seed, ended over 0.05 eV a cell above or below the first in 3 of 78 plain overlayers, and in 33 of 76 rebuilt layers. Those 33 differed by a median 3% of the mean reaction energy (0.04 eV), and four by over 10%. On the same structures and one k-point, VASP differed from our DFT code by a mean 0.7% in both 173 reaction energies (0.01 eV) and 100 removal energies (0.03 eV). ", "doubts": ["Some of these results are doubtful; see the notes after them."], "lowest_structure_in_r²SCAN+rVV10": "The added atoms lie on the surface, and break none of its back bonds. These changes count from a shifted, turned or mirrored copy of the starting surface, which is nearer to this structure.", "reaction_energies_eV (negative is downhill)": [{"reaction": "1/2 H₂(g) → H(surface)", "mean_from_the_starting_surface": {"r²SCAN+rVV10": -0.74, "RPBE": -0.55, "rev-vdW-DF2": -0.66}, "methods_on_its_sign": "they agree", "mean_from_2_to_4_in_the_cell": {"r²SCAN+rVV10": -0.62, "RPBE": -0.45, "rev-vdW-DF2": -0.58}}, {"reaction": "H(g) → H(surface)", "mean_from_the_starting_surface": {"r²SCAN+rVV10": -3.07, "RPBE": -2.83, "rev-vdW-DF2": -3.09}, "methods_on_its_sign": "they agree"}], "taking_off_an_atom": {"about": "The energy to take one atom of the surface into the gas, alone or with ligands from within 5 Å. PET-MAD-S ranked up to 12 unlike atoms that have enough within that reach, mostly with only their own and the nearest others, and DFT relaxed what the easiest of those left behind. That had no further search, so each value is an upper bound on its reaction's energy in this cell. A lone atom was taken from a modified site. Bonds and moves are net changes, since a like atom can drop into the hole. Only these products were tried.", "from_this_surface": [{"leaves_as": "Mo(g)", "its_unpaired_electrons_in_r²SCAN+rVV10": 6, "energy_eV": {"r²SCAN+rVV10": 6.47, "RPBE": 6.07, "rev-vdW-DF2": 7.2}, "methods_on_the_sign": "they agree", "bonds_cut": {"Mo–Mo": 5, "Mo–H": 1}, "net_bonds_gained_by_the_rest": {"Mo–H": 2}, "atoms_tried": 3, "largest_move_of_the_rest_Å": 1.64, "doubts": ["Some of these results are doubtful; see the notes after them."], "notes_on_the_results": {"doubts": ["It's magnetic in r²SCAN+rVV10 (11.3 μB over all atoms) but hardly or not at all in RPBE, so that may be r²SCAN's known excess of magnetism."]}}], "from_the_starting_surface": [{"leaves_as": "Mo(g)", "its_unpaired_electrons_in_r²SCAN+rVV10": 6, "energy_eV": {"r²SCAN+rVV10": 6.42, "RPBE": 5.95, "rev-vdW-DF2": 7.12}, "methods_on_the_sign": "they agree", "bonds_cut": {"Mo–Mo": 6}, "atoms_tried": 3, "largest_move_of_the_rest_Å": 0.22, "doubts": ["Some of these results are doubtful; see the notes after them."], "notes_on_the_results": {"doubts": ["It's magnetic in r²SCAN+rVV10 (11.4 μB over all atoms) but hardly or not at all in RPBE, so that may be r²SCAN's known excess of magnetism."]}}]}, "the_modified_layer": {"about": "All in r²SCAN+rVV10, as means over each group. For the surface's own atoms, two numbers are the values before and after the modification. Bonds are judged by distance. A back bond joins two of the starting surface's atoms, other than H and terminal groups, and counts as broken once it's 25% longer or another atom has gone into it. ICOHP (more negative for a stronger covalent bond, and not a bond energy) and the bond order ICOBI come from our DFT code's own, still provisional projection, and compare only between bonds of the same elements. Bader's charges are left out where their basins are in doubt. Löwdin's depend on the projection, and show only trends.", "added_atoms": [{"atoms": "4 H, bonded to 2 Mo", "height_over_those_Å": 1.27, "Bader_charge_e": -0.48, "Löwdin_charge_e": -0.26, "H–Mo": {"length_Å": 1.903, "ICOHP_eV": -2.14, "ICOBI": 0.34}}], "lowest_and_highest_added_atom_over_the_starting_top_Å": [1.15, 1.42], "mean_distance_to_the_nearest_like_added_atom_Å": {"H": 3.03}, "the_surface's_atoms": [{"atoms": "4 Mo, bonded to 1 H of the added atoms", "rise_Å": 0.05, "Bader_charge_e": [-0.1, 0.17], "change_of_Löwdin_charge_e": 0.14, "back_bonds_an_atom": {"before": 6.0, "kept": 6.0}, "kept_back_bonds": {"to": "Mo", "length_Å": [2.713, 2.771], "ICOHP_eV": [-2.18, -2.0], "ICOBI": [0.605, 0.563]}}, {"atoms": "2 Mo, bonded to 2 H of the added atoms", "rise_Å": 0.06, "Bader_charge_e": [-0.1, 0.38], "change_of_Löwdin_charge_e": 0.22, "back_bonds_an_atom": {"before": 6.0, "kept": 6.0}, "kept_back_bonds": {"to": "Mo", "length_Å": [2.713, 2.797], "ICOHP_eV": [-2.18, -1.84], "ICOBI": [0.605, 0.494]}}], "broken_back_bonds_in_the_cell": 0, "the_cell's_net_and_summed_absolute_moments_μB": {"before": [6.67, 10.8], "after": [6.88, 11.1], "note": "9.1 of that last sum lies on the held atoms at the slab's back, and not in the modified layer."}}, "levels_eV": {"work_function_before_and_after": {"r²SCAN+rVV10": [4.15, 4.53], "RPBE": [3.91, 4.32], "rev-vdW-DF2": [4.36, 4.72]}, "its_change": {"r²SCAN+rVV10": 0.38, "RPBE": 0.41, "rev-vdW-DF2": 0.36}}, "other_structures": {"others_that_r²SCAN+rVV10_relaxed_to_within_0.01_to_0.2_eV_a_cell": 4, "some_with_other_sites_or_bonds (which needn't be the next lowest)": [{"r²SCAN+rVV10_energy_above_this_one_eV_a_cell": 0.12, "added_atoms": "4 H bonded to 2 Mo. Broken bonds of the surface's own: 0. New ones: 2."}]}, "structure": {"about": "Relaxed in r²SCAN+rVV10, in Cartesian Å, and without its 32 deepest atoms.", "cell": [[8.893, 0.0, 0.0], [0.0, 8.893, 0.0], [0.0, 0.0, 29.0]], "added": ["H 7.82 5.51 12.72", "H 7.59 1.02 12.67", "H 3.43 5.75 12.66", "H 5.53 7.81 12.45"], "others": ["Mo 8.59 1.98 11.37", "Mo 2.47 4.75 11.37", "Mo 4.46 6.67 11.36", "Mo 6.68 8.88 11.36", "Mo 8.76 6.42 11.34", "Mo 6.91 4.58 11.34", "Mo 2.24 0.12 11.24", "Mo 4.33 2.21 11.24", "Mo 2.22 2.23 9.89", "Mo 0.00 8.87 9.86", "Mo 4.41 0.04 9.86", "Mo 4.47 4.44 9.86", "Mo 0.03 4.41 9.85", "Mo 6.64 2.21 9.84", "Mo 2.24 6.70 9.84", "Mo 6.69 6.65 9.82", "Mo 8.89 2.21 8.28", "Mo 2.23 4.45 8.28", "Mo 4.45 6.68 8.27", "Mo 6.66 8.89 8.27", "Mo 0.01 6.66 8.26", "Mo 6.68 4.44 8.26", "Mo 2.21 0.01 8.24", "Mo 4.44 2.23 8.23"]}, "notes_on_the_results": {"doubts": ["It's magnetic in r²SCAN+rVV10 (11.1 μB over all atoms) but hardly or not at all in RPBE, so that may be r²SCAN's known excess of magnetism.", "Of the starting surface: It's magnetic in r²SCAN+rVV10 (10.8 μB over all atoms) but hardly or not at all in RPBE, so that may be r²SCAN's known excess of magnetism."]}, "run_times": ["r²SCAN+rVV10 relaxation of the starting surface in our DFT code, with other functionals' single points (56 atoms): 2,791 s on 32 vCPUs (AMD EPYC).", "r²SCAN+rVV10 relaxations of a gas in our DFT code, with other functionals' single points, 3 runs (1 to 2 atoms): 29 to 924 s each on 8 vCPUs (AMD EPYC).", "r²SCAN+rVV10 relaxations with the treatment undone, in our DFT code (56 atoms): 2,597 s on 32 vCPUs (AMD EPYC 9755).", "r²SCAN+rVV10 relaxations of the surfaces that products leave behind, in our DFT code, with other functionals' single points, 2 runs (55 to 59 atoms): 1,841 to 5,798 s each on 32 vCPUs (AMD EPYC, Intel Xeon).", "basin hopping on the learned potentials PET-MAD-XS and PET-MAD-S (1.6), 2 runs (60 atoms): 475 to 480 s each on 16 vCPUs (Intel Xeon).", "r²SCAN+rVV10 relaxations of a coverage's candidates in our DFT code, with other functionals' single points (60 atoms): 19,280 s on 32 vCPUs (Intel Xeon).", "relaxations with a learned potential, and not DFT (60 atoms): 1 s on one shared H100."]}